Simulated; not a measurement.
{"material": "amorphous Zr₅₇Hf₄₃ oxide", "family": "amorphous high-κ oxides", "design": {"base": "Zr", "second": "Hf", "second_percent": 43, "third": null, "third_percent": 0, "fourth": null, "fourth_percent": 0, "nitrogen": 0}, "nominal_atomic_percent": {"Hf": 14.33, "O": 66.67, "Zr": 19.0}, "method": "The learned potential PET-MAD-S 1.6 cooled 6 melts of about 100 atoms (starting temperature 4000 to 4500 K) at 95 to 270 K/ps, with its pressure corrected to DFT's, to 45% of their starting temperature, and then to 300 K in a few ps. r²SCAN+rVV10 then relaxed each glass's atoms and volume at 0 K. Springs kept the hot anions from pairing. So fast a quench leaves more disorder than a real glass has, and the composition may really crystallise or unmix. VASP then calculated the cells in r²SCAN+rVV10 at one k-point, without spin. A cell counts as relaxed if no force is over 0.15 eV/Å. A learned potential proposes how the ions follow a strain or a field, and directions in which it slides are pinned. That can leave one cell's modulus a fifth too high. The moduli are Voigt's averages, an upper bound. Neighbours are counted within 1.32 times the cation's usual distance to its three nearest anions, and their means are over the cations. The mean bond length averages each kind of bond's median. The formation energy is from the elements' crystals and molecules, whose runs had their own cutoff and k-meshes, with no correction. The electrons' responses are plain r²SCAN's. The spectrum is of independent electrons on a finer mesh, with the empty bands raised by HSE06's shift. Tauc's line is fitted where α is 30,000 to 200,000 per cm, and no gap is given where it ends well below the cells' lowest transitions. The index is at 633 nm, from ε∞ in a finite field, with that spectrum's dispersion.", "check_against_measurements": {"summary": "Against measurements on dense films and bulk glasses of oxides and oxynitrides, this method's mean error, and its root-mean-square error in a change, were: density 1% low and 5% (45 cases); Young's modulus 18% low and 21% (29 cases); index 1% high and 3% (34 cases); dielectric constant κ 3% low and 37% (76 cases); Tauc gap 13% low and 23% (31 cases, and 1 with no value). Over amorphous materials of all sorts, they were 1% high and 2% for 50 bond lengths, and 1% high and 13% for 53 coordination numbers. No formation energy or thermal conductivity was compared.", "properties": {"density": {"bar": "met", "least_change_taken_as_resolved": "12%"}, "Young's modulus": {"bar": "missed, with an error in a change of 21% (23% among films), against a bar of 11% and 64% for predicting no change", "least_change_taken_as_resolved": "26%"}, "refractive index": {"bar": "missed, with an error in a change of 4.1% among films, against a bar of 3.5% and 19% for predicting no change", "least_change_taken_as_resolved": "7%"}, "dielectric constant κ": {"bar": "missed, with an error in a change of 37% (45% among films), against a bar of 15% and 90% for predicting no change", "least_change_taken_as_resolved": "57%"}, "Tauc gap": {"bar": "missed, with an error in a change of 23%, against a bar of 9% and 39% for predicting no change", "least_change_taken_as_resolved": "26%"}, "mean bond length": {"bar": "missed, with an error in a change of 2.7% among films, against a bar of 2% and 22% for predicting no change", "least_change_taken_as_resolved": "4%"}, "mean coordination number": {"bar": "missed, with an error in a change of 13% (15% among films), against a bar of 10% and 69% for predicting no change", "least_change_taken_as_resolved": "17%"}}}, "known_limit": "In the comparison with measurements, five of nine films with much La or Zr had a calculated κ of 1.6 to 1.8 times the measured one, though two of LaLuO₃ had a third too little. So a rise in κ that comes from adding either may not be real.", "density_g_per_cm3": {"mean": 7.271, "standard_error": 0.06, "cells": 6}, "youngs_modulus_gpa": {"mean": 142.158, "standard_error": 7.313, "cells": 5}, "refractive_index": {"mean": 2.168, "standard_error": 0.012, "cells": 4}, "static_dielectric_constant": {"mean": 23.041, "standard_error": 0.615, "cells": 4}, "tauc_gap_ev": {"mean": 5.127, "standard_error": 0.055, "cells": 4}, "mean_coordination": {"mean": 6.56, "standard_error": 0.056, "cells": 6}, "mean_bond_length_angstrom": {"mean": 2.127, "standard_error": 0.004, "cells": 6}, "formation_energy_ev_per_atom": {"mean": -3.683, "standard_error": 0.004, "cells": 6}, "reuss_lower_bound_on_youngs_modulus_gpa": 122.928, "neighbours": {"Hf": {"O": {"number": 6.488, "median_distance_angstrom": 2.106}}, "O": {"Hf": {"number": 1.395, "median_distance_angstrom": 2.106}, "Zr": {"number": 1.885, "median_distance_angstrom": 2.143}}, "Zr": {"O": {"number": 6.614, "median_distance_angstrom": 2.143}}}, "spectrum": {"note": "Near and below the gap it includes the defect states that so fast a quench leaves.", "photon_energy_ev": [4.1, 4.6, 5.1, 5.6, 6.1, 6.6, 7.1, 7.6, 8.1], "epsilon_2": [0.0, 0.001, 0.023, 0.4, 1.45, 3.091, 4.559, 5.484, 5.904]}, "notes_on_the_results": {"remarks": ["1 of the 6 melts showed Bragg peaks at first, and ended amorphous only when cooled again, faster.", "Cell 3 gave no elastic constants. They came out unstable, which this method's noise can cause.", "HSE06's highest filled and lowest empty levels at Γ, which may be a defect's, lie 5.11, 5.16, 5.12, 4.66 eV apart in the cells. It puts the six levels on each side of the gap 1.12 eV further apart, on average, than r²SCAN does.", "Tauc's line is fitted to the cells' mean r²SCAN spectrum of independent electrons, raised by that much, where α is 30,000 to 200,000 cm⁻¹. α first reaches 10,000 cm⁻¹ at 5.30 eV and 100,000 cm⁻¹ at 5.90 eV.", "The cells' own indices are 2.186, 2.132, 2.176, 2.180, and those cells' mean density is 7.285 g/cm³."]}, "run_times": ["melt and quench on the learned potential PET-MAD-S 1.6 (with VASP's single points, to correct its pressure), 4 runs (99 atoms): 5,641 to 10,044 s each on 4 vCPUs (AMD EPYC, Intel Xeon).", "r²SCAN+rVV10 relaxation in VASP, 6 runs (99 to 102 atoms): 300 to 1,304 s each on 16 vCPUs (AMD EPYC, Intel Xeon).", "r²SCAN response to a field in VASP, 4 runs (99 to 102 atoms): 1,273 to 2,703 s each on 16 vCPUs (AMD EPYC).", "r²SCAN+rVV10 force constants in VASP, 4 runs (99 to 102 atoms): 419 to 910 s each on 16 vCPUs (AMD EPYC, Intel Xeon).", "r²SCAN+rVV10 elastic constants in VASP, 5 runs (99 to 102 atoms): 791 to 1,302 s each on 16 vCPUs (AMD EPYC).", "HSE06 levels in VASP, 4 runs (99 to 102 atoms): 217 to 298 s each on 16 vCPUs (AMD EPYC).", "r²SCAN optical spectrum in VASP, 4 runs (99 to 102 atoms): 589 to 1,066 s each on 16 vCPUs (AMD EPYC, Intel Xeon).", "melt and quench on the learned potential PET-MAD-S 1.6, 2 runs (102 atoms): 5,128 to 8,525 s each on 4 vCPUs (AMD EPYC, Intel Xeon).", "r²SCAN+rVV10 elastic constants in VASP, with no result: 856 s on 16 vCPUs (AMD EPYC)."]}